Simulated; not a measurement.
{"formula": "Tm2MgSe4", "space_group": "Fd-3m", "property": "refractive index and optical absorption", "method": {"name": "r²SCAN+rVV10 by independent particles, moved to HSE06's gap, without excitons, local fields, phonons or spin–orbit coupling", "program": "our DFT code"}, "notes": ["The 4f electrons of Tm are held in the core, so every transition from or to them is missing, and the real crystal can absorb light below these onsets.", "The onsets share the error of HSE06's gap. In our tests on six semiconductors with 4f electrons in the core, HSE06's gap was narrower than the measured one, mostly an edge of absorption, by 0.35 eV on average and by up to 0.6.", "The remaining notes are on the crystal's structure and ground state.", "Tm is calculated as trivalent, with its 4f electrons held in the core, so their moment and levels are left out. Its PAW file is pslibrary's, regenerated with an added f projector that was set by agreement with VASP.", "Tm's empty 4f level may really lie below the conduction band, and narrow the gap.", "The gap in r²SCAN+rVV10 is typically 20 to 30% too narrow, by our tests."], "caution": "Some of these results are doubtful; see the notes after them.", "values": {"refractive_index_at_long_wavelengths": 2.39, "electronic_permittivity": 5.72, "refractive_index_at_589_nm": 2.55, "abbe_number": null, "onset_of_direct_absorption_at_1_per_μm_eV": 3.15, "onset_above_band_gap_eV": 0.92, "onset_of_direct_absorption_at_10_per_μm_eV": 3.58, "direct_absorption_at_589_nm_per_μm": 0, "efficiency_of_an_ideal_solar_cell_0.5_μm_thick_by_direct_absorption_percent": 3.8}, "structure": {"origin_choice": 2, "cell": {"a": 11.449}, "sites": [["Tm", "16c", 0, 0, 0], ["Mg", "8b", 0.375, 0.375, 0.375], ["Se", "32e", 0.2449, 0.2449, 0.2449]], "relaxed_in": "r²SCAN+rVV10", "starting_structure": "a calculated one from the Materials Project"}, "ground_state": {"method": "r²SCAN+rVV10", "program": "our DFT code", "energy_above_hull_meV_per_atom": 1, "magnetic_order_without_4f_moments": "none"}, "notes_on_the_results": {"notes": ["Every transition is moved up by 0.38 eV, which makes the least direct gap 2.23 eV, as in HSE06. That is also its band gap.", "The transition across r²SCAN+rVV10's least direct gap, at Γ, is weak: its Kane energy 2|p|²/m is 0.13 eV, as a mean over polarisations. That is summed over the 3 transitions within about 0.03 eV of the lowest. The first transition at that point whose mean Kane energy is 1 eV or more lies 1.32 eV higher.", "Direct absorption that is under 1 per μm, but can still matter in a thick piece, begins at the least direct gap of 2.23 eV.", "Up to 9 eV, the mean ε₂, smoothed, has peaks of 8.9 at 4.2 eV and 9.5 at 7.2 eV.", "The index rises by 0.1380 from 656 to 486 nm, for an Abbe number of 11.2, which doesn't count, since the crystal absorbs at or near those wavelengths.", "Sunlight (AM1.5G) offers 10.2 mA/cm² above the band gap of 2.23 eV, of which a film 500 nm thick on a mirror, with no reflection at its front, absorbs 2.2. With only the radiative loss of a perfect absorber with that gap, a film's efficiency would be 3.8%.", "The remaining notes are on the crystal's structure and ground state.", "Learned potentials relaxed some other structures of this formula and put them higher, and DFT didn't calculate them, so one may still be lower."], "on_the_method": {"known_error": "We have no test with 4f electrons held in the core, and in our tests on 54 other crystals with direct gaps over 1.2 eV, it missed the refractive index measured below the gap by 3% on average."}}, "run_times": {"this_property": ["Our DFT code, HSE06 single point with band energies (14 atoms, 3×3×3 k-mesh, bands at 1 k-point): 50 s on 16 vCPUs (AMD EPYC).", "Our DFT code, r²SCAN+rVV10 single point with independent-particle optics, 2 runs (14 atoms, 4×4×4 k-mesh): 29 s (1 k-point for the optics, 46 empty bands) and 3.6 min (88 empty bands) on 4 vCPUs (AMD EPYC).", "Together these used 30 vCPU-minutes."]}}